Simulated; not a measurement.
{"formula": "Zn5Te4Se", "space_group": "P3m1", "property": "band gap under pressure", "method": {"name": "r²SCAN+rVV10, from cells of slightly less and more volume with the shape and atoms relaxed, at 0 K", "program": "dft", "known_error": "In our tests of r²SCAN on nine mostly stiff crystals without moments, the gap's dE/d ln V was on average 1.0 eV from the measured one and its dE/dP 7 meV per GPa, though a soft crystal's error per GPa can be many times that."}, "notes": ["The slopes leave out spin–orbit coupling, which can change them.", "The remaining notes are on the crystal's structure and ground state.", "Without spin–orbit coupling, a narrow gap in r²SCAN+rVV10 of a compound of Sb, Te, Hg or Tl can be too wide as well as too narrow.", "With spin–orbit coupling a gap in r²SCAN+rVV10 is usually too narrow, so it needn't be nearer the real one than the gap without."], "caution": "The crystal's structure or ground state is in some doubt; see the notes after the results.", "structure": {"cell": {"a": 4.231, "c": 34.802}, "sites": [["Zn", "1a", 0, 0, 0], ["Zn", "1a", 0, 0, 0.193], ["Zn", "1a", 0, 0, 0.3863], ["Zn", "1a", 0, 0, 0.5911], ["Zn", "1a", 0, 0, 0.7955], ["Zn", "1b", "1/3", "2/3", 0.1024], ["Zn", "1b", "1/3", "2/3", 0.2957], ["Zn", "1b", "1/3", "2/3", 0.4888], ["Zn", "1b", "1/3", "2/3", 0.6933], ["Zn", "1b", "1/3", "2/3", 0.8978], ["Te", "1a", 0, 0, 0.0756], ["Te", "1a", 0, 0, 0.2689], ["Te", "1a", 0, 0, 0.4622], ["Te", "1a", 0, 0, 0.6666], ["Te", "1a", 0, 0, 0.8711], ["Te", "1b", "1/3", "2/3", 0.5644], ["Te", "1b", "1/3", "2/3", 0.7689], ["Te", "1b", "1/3", "2/3", 0.9733], ["Se", "1b", "1/3", "2/3", 0.1728], ["Se", "1b", "1/3", "2/3", 0.3661]], "relaxed_in": "r²SCAN+rVV10", "starting_structure": "a calculated one from the Alexandria database"}, "values": {"gap_slope_with_pressure_meV_per_GPa": 25.1, "gap_slope_with_log_volume_eV": -1.36, "least_direct_gap_slope_with_log_volume_eV": -1.36, "hydrostatic_bulk_modulus_GPa": 54.2}, "ground_state": {"method": "r²SCAN+rVV10", "program": "dft", "energy_above_hull_meV_per_atom": 23, "band_gap_eV": 1.03, "band_gap_with_spin_orbit_eV": 0.75, "magnetic_order": "none"}, "notes_on_the_results": {"notes": ["With 2% less and more volume (steps of 0.02 in ln V), and the shape and atoms relaxed, the pressure changes by +1.13 and −1.04 GPa, which is a bulk modulus of 54.2 GPa. Each 1% of volume changes a by 0.35% and c by 0.31%.", "The r²SCAN+rVV10 gap changes by +24 meV when squeezed and by −30 meV when stretched, so dE/d ln V is −1.36 eV and dE/dP is 25.1 meV per GPa.", "The gap stays direct, so the least direct gap has nearly the same slope.", "The remaining notes are on the crystal's structure and ground state.", "The ground state's band edges weren't searched for again with spin–orbit coupling, so its gap with that may be too wide."]}, "run_times": {"this_property": ["r²SCAN+rVV10 relaxation in a fixed cell, 5 runs (20 atoms, 144 k-points): from 24 s (1 step) to 68 s (4 steps) on 16 vCPUs (AMD EPYC), summing to 3.6 min.", "r²SCAN+rVV10 single point with band energies, 3 runs (20 atoms, bands at 20 k-points): from 15 s to 21 s (both of those: 36 k-points) on 16 vCPUs (AMD EPYC), summing to 56 s.", "Together these used 73 vCPU-minutes."]}}